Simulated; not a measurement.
{"formula": "Ba2Pd", "space_group": "P6_3mc", "property": "relaxed structure and formation energy", "method": {"name": "r²SCAN+rVV10", "program": "dft", "known_error": "On layered crystals in our tests, it missed measured formation enthalpies by 0.08 eV per atom and volumes by 1.9% on average. Its competing phases and elements may have used any of our builds. Put on one zero, their energies agreed within 0.13 meV per atom in nine of ten, but about one magnetic run in fifty ended in another state."}, "notes": ["A learned potential took the relaxation's first steps, and DFT finished it. No distortion of lower symmetry was looked for, except any that an order of spins or orbitals brings, so the crystal may be unstable against one.", "The hull is built from a list of measured and predicted phases of these elements, in the same method. Most of those were relaxed by a learned potential and then loosely by DFT, which in a few left the potential's cell as it was.", "In our tests the cohesive energies of 22 transition metals missed by 0.4 eV per atom on average, and a compound carries its elements' errors in proportion.", "The states at the Fermi level are averaged over about 0.1 eV.", "A label such as Ba1 counts that element's sites, in the structure's order."], "values": {"formation_energy_eV_per_atom": -0.415, "energy_above_hull_meV_per_atom": 0, "cohesive_energy_eV_per_atom": 3.38, "band_gap_eV": 0.0, "states_at_fermi_level_per_eV_per_atom": 0.43, "unenhanced_sommerfeld_coefficient_mJ_per_K2_per_mol_of_atoms": 1.02, "density_g_per_cm3": 4.7, "volume_Å3_per_atom": 44.92, "magnetic_order": "none", "dimensions_of_bonding": 2, "is_polar": true, "nearest_neighbours_Å": {"Ba–Pd": 3.14}, "neighbours": {"Ba1": "3 Pd at 3.14 Å", "Ba2": "3 Pd at 3.15 Å", "Pd": "6 Ba (3 at 3.14 and 3 at 3.15 Å) [octahedron, angles 87 to 93°]"}, "lowest_mixture_of_other_formulas": [{"formula": "Ba3Pd2", "space_group": "R-3", "share_of_atoms": 0.606, "formation_energy_eV_per_atom": -0.483, "structure_is_by_analogy": true}, {"formula": "Ba10Pd3", "space_group": "C2", "share_of_atoms": 0.394, "formation_energy_eV_per_atom": -0.3, "structure_is_from": "our own calculations"}], "energy_above_that_mixture_meV_per_atom": -4}, "structure": {"cell": {"a": 4.567, "c": 14.919}, "sites": [["Ba", "2a", 0, 0, 0], ["Ba", "2b", "1/3", "2/3", 0.2302], ["Pd", "2b", "1/3", "2/3", 0.6149]], "relaxed_in": "r²SCAN+rVV10", "before_relaxation": {"source": "a calculated one from the Open Quantum Materials Database", "space_group": "P6_3mc", "cell": {"a": 4.61, "c": 14.472}, "sites": [["Ba", "2a", 0, 0, 0], ["Ba", "2b", "1/3", "2/3", 0.2382], ["Pd", "2b", "1/3", "2/3", 0.6187]]}}, "notes_on_the_results": {"notes": ["The strongest bonds, judged by their lengths, form layers, and the shortest contact between those is Ba–Ba at 4.81 Å.", "The formation energy is relative to bcc Ba and fcc Pd (ferromagnetic in r²SCAN+rVV10, unlike the real metal; the moments lower that metal by about 10 meV per Pd atom).", "Another structure of this formula, one from OQMD in space group R3m, is level with the crystal, and has nearly the same volume.", "No lower state came from starting with parallel spins. The first, coarse run had moments, which died in the relaxation."]}, "run_times": {"relaxation_and_ground_state": ["The learned potential PET-MAD, first guess at the structure, which DFT may not use (6 atoms): 9 s on 4 vCPUs (AMD EPYC).", "r²SCAN+rVV10 single point, 4 runs (6 atoms): from 5 s (192 k-points, light settings) to 17 s (50 k-points, spin-polarised) on 4 vCPUs (AMD EPYC), summing to 47 s.", "r²SCAN+rVV10 relaxation, 2 runs (6 atoms): 9 s (484 k-points, 4 steps) and 33 s (192 k-points, spin-polarised, 5 steps) on 16 vCPUs.", "r²SCAN+rVV10 single point with band energies (6 atoms, 243 k-points, bands at 101 k-points): 10 s on 16 vCPUs (Intel Xeon).", "Together these used 18 vCPU-minutes."]}}